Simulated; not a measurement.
{"formula": "UI3Cl", "space_group": "C2/m", "property": "refractive index and optical absorption", "method": {"name": "r²SCAN+rVV10 by independent particles, moved to HSE06's gap, without excitons, local fields, phonons or spin–orbit coupling", "program": "dft", "known_error": "We have no test on magnets, and in our tests on 54 other crystals with direct gaps over 1.2 eV, it missed the refractive index measured below the gap by 3% on average."}, "notes": ["Spin–orbit coupling, which is left out, splits a partly filled f shell, and may change the gap and this spectrum markedly.", "The onsets share the error of HSE06's gap. We have no test on such magnets, and in our tests on four magnetic dioxides of actinides HSE06 missed the measured gap by 0.3 eV on average.", "Coordinates of k are in the reciprocal axes of the conventional cell.", "The remaining notes are on the crystal's structure and ground state.", "A partly filled 5f shell has several states in r²SCAN, and a calculation can end in one that is up to 0.1 eV per atom above the lowest, with another gap and another ranking of the magnetic orders.", "The ground state's moments on uranium are the spins alone, without the orbital moments that spin–orbit coupling brings. The real moments on uranium, and their order, may be quite different, or they may vanish.", "r²SCAN puts the filled 5f levels of uranium too high and the empty ones too low, so the real gap may be much wider than r²SCAN's, as it was by 1.5 to 2 eV in our tests of three dioxides.", "With spin–orbit coupling a gap in r²SCAN+rVV10 is usually too narrow, so it needn't be nearer the real one than the gap without.", "r²SCAN+rVV10 can choose the wrong magnetic order, or give one to a crystal that really has none."], "caution": "Some of these results are doubtful; see the notes after them.", "values": {"refractive_index_at_long_wavelengths": 2.21, "electronic_permittivity": 4.87, "refractive_index_at_589_nm": 2.43, "refractive_index_at_589_nm_by_polarisation": {"at 29° from c": 2.34, "at 18° from a": 2.45, "along b": 2.51}, "birefringence_at_long_wavelengths": 0.121, "birefringence_at_589_nm": 0.173, "abbe_number": null, "onset_of_direct_absorption_at_1_per_μm_eV": 2.21, "onset_above_band_gap_eV": 0.23, "onset_of_direct_absorption_at_10_per_μm_eV": 3.08, "direct_absorption_at_589_nm_per_μm": 0.11, "efficiency_of_an_ideal_solar_cell_0.5_μm_thick_by_direct_absorption_percent": 16.7}, "structure": {"cell": {"a": 11.968, "b": 9.473, "c": 6.91, "beta": 101.8}, "sites": [["U", "4i", 0.1987, 0, 0.4331], ["I", "4i", 0.0751, 0, 0.7779], ["I", "8j", 0.1313, 0.3027, 0.2805], ["Cl", "4i", 0.3358, 0, 0.2067]], "relaxed_in": "r²SCAN+rVV10", "starting_structure": "a calculated one, made by putting other elements into a structure from the Materials Project or the Crystallography Open Database and relaxing it with the learned potential PET-OMat"}, "ground_state": {"method": "r²SCAN+rVV10", "program": "dft", "energy_above_hull_meV_per_atom": 10, "magnetic_order": "ferromagnetic", "kind_of_order_is_decided_in_this_method": false}, "notes_on_the_results": {"notes": ["Every transition is moved up by 1.21 eV, which makes the least direct gap 2.06 eV, as in HSE06. The band gap in HSE06 is 1.98 eV, and without phonons nothing is absorbed between the two.", "The transition across r²SCAN+rVV10's least direct gap, at a point near k = (0.18, 0, 0.1), is forbidden or nearly so: its Kane energy 2|p|²/m is under 0.01 eV. No transition at that point up to 3.0 eV higher has a mean Kane energy of 1 eV.", "Some polarisation reaches 1 per μm at 2.18 eV, and at 2.28 eV all of them do, a spread of 0.10 eV. The first polarisation lies at 16° from a and the last along b, 90° apart.", "Up to 9 eV, the mean ε₂, smoothed by 0.1 eV, has peaks of 1.1 at 2.5 eV and 5.4 at 7.4 eV.", "Light of 589 nm lies above the direct gap, so the index there is the real part of a complex one, which we haven't tested and which can change fast with the wavelength. The mean index rises by 0.0466 from 656 to 486 nm, for an Abbe number of 30.8, which doesn't count, since the crystal absorbs at or near those wavelengths.", "Sunlight (AM1.5G) offers 15.1 mA/cm² above the band gap of 1.98 eV, of which a film 500 nm thick on a mirror, with no reflection at its front, absorbs 10.9 by direct transitions. With only the radiative loss of a perfect absorber with that gap, a film's efficiency would be 16.7%. That is as uncertain as the absorption near the edge.", "The shift exceeds the gap that it corrects, so the strength of the absorption near the edge is uncertain. Where that absorption is strong, the index is uncertain too, even at long wavelengths. In a magnet one shift for all transitions is crude, and those within an ion's own shell, which colour many such crystals, are missing. Local fields would lower the index and the absorption most for light polarised perpendicular to its layers. In our tests on four layered semiconductors, that index less the one within the layers was 0.2 to 0.6 too high, so a large birefringence may be half the real one, and a small one many times too small or of the wrong sign. With uranium, spin–orbit coupling could lower the edge by anything from almost nothing to about 1.2 eV, and no value from this spectrum is corrected for that. If p, d or f levels of uranium and I form a band edge, spin–orbit coupling mixes them, which can brighten a weak or forbidden transition, though not one that parity forbids, and can shrink the spread between polarisations. r²SCAN+rVV10 misplaces the f levels of uranium, so the transitions from or to them are unreliable.", "The remaining notes are on the crystal's structure and ground state.", "The magnetic order is undecided, since the lowest states are too close to rank with confidence.", "The magnetic order is in doubt, since the runs that ranked the orders may have filled the orbitals differently."]}, "run_times": {"this_property": ["HSE06 single point with band energies, 2 runs (10 atoms, 3×3×3 k-mesh, bands at 6 k-points, spin-polarised): 3.5 to 3.8 min each on 16 vCPUs (AMD EPYC).", "PBEsol+U single point, 2 runs (10 atoms, 9 k-points, spin-polarised): 17 s to 2.0 min each on 4 vCPUs (Intel Xeon).", "PBEsol+U search for the lowest filling of the orbitals (10 atoms, 9 k-points, spin-polarised, light settings): 7.3 min on 4 vCPUs (Intel Xeon).", "r²SCAN+rVV10 single point with independent-particle optics, 2 runs (10 atoms, 120 k-points, spin-polarised): 8.8 min (89 empty bands, k·p interpolation between the k-points) and 9.5 min (1 k-point for the optics, 42 empty bands) on 16 vCPUs.", "Together these used 7.5 vCPU-hours."]}}